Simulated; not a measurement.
{"formula": "Ru7IrO16", "space_group": "Immm", "property": "thermal expansion", "method": {"name": "the quasi-harmonic approximation to first order (Grüneisen's relation), by finite displacements in r²SCAN", "program": "The DFT code for the forces and stresses, with our own scripts for the phonons and their sums", "known_error": "In our test of r²SCAN on 24 metals, mostly elements, the mean coefficient near 300 K was typically 10% from the measured one, and nine in ten were within 27%, while along an axis r²SCAN and PBEsol differed by up to 7 × 10⁻⁶/K in seven metals, and by 17 in a layered one."}, "notes": ["The phonons are frozen waves at one special wavevector, in a supercell of 48 atoms, with the crystal pulled and pushed by up to 0.8%.", "The modes and the stiffness are kept as at 0 K, so above 300 K a real crystal's coefficient usually rises further than these do.", "The full quasi-harmonic approximation, which lets the crystal soften as it swells and here, as a simplification, takes each frequency as a straight line in the strain, is no surer than the first order.", "In our test, a finer set of wavevectors typically moved the Grüneisen parameter of a group of modes by under 0.1, but by up to 0.4, and its mean frequency by up to 6%.", "The listed modes are at the volume of 0 K, and their Grüneisen parameters are for pressure from all sides. A single mode's is less sure than a group's, above all at a low frequency.", "In a metal the axes are much less sure than their mean.", "Left out are defects, melting and other changes of phase, and any anharmonicity beyond the modes' shift with strain.", "The spins are held in their order of 0 K at every temperature, so the change of volume as that order is lost, as in Invar, is left out too, as is their heat capacity.", "Heat's excitation of an ion's low-lying d or f levels isn't calculated, so where such levels are unequally filled the axes can be far off.", "In our test of r²SCAN on magnetic metals, the mean coefficient was 1% too high for Fe, 18% too high for Co, 19% too low for Ni (against values from memory), and 2.4 times the measured one for Cr, which is near its Néel point.", "A mean coefficient is over the directions, and at one temperature unless a range is named. The bulk moduli are Reuss's bound. Those at 0 and 300 K are the static lattice's at those temperatures' volumes, so they have only the softening that comes from swelling. The modes are grouped by frequency, and their Grüneisen parameters are weighted by heat capacity. Those, the thermal pressures and any compliances are at the volume of 0 K with zero-point motion, and the mean coefficient is the thermal pressure over three times the modulus there.", "Wavevectors q are in the reciprocal axes of the conventional cell.", "The values leave out spin–orbit coupling.", "The remaining notes are on the crystal's structure and ground state.", "Without a U, r²SCAN can turn an insulating oxide or halide with moments into a metal.", "The magnetic orders were compared without spin–orbit coupling, which is strong on Ru, and can change which is lowest.", "r²SCAN can give a metal moments that are too large, or that the real one lacks, and can choose the wrong order."], "values": {"mean_linear_expansion_at_300_K_1e-6_per_K": 4.3, "expansion_by_axis_at_300_K_1e-6_per_K": {"a": 6.5, "b": 6.6, "c": -0.4}, "thermal_pressure_by_axis_at_300_K_MPa_per_K": {"a": 3.5, "b": 3.5, "c": 2.3}, "compliances_at_0_K_per_TPa": {"S11": 2.32, "S22": 2.35, "S33": 2.47, "S12": 0.13, "S13": -0.86, "S23": -0.87}, "mean_linear_expansion_by_temperature_1e-6_per_K": {"100 K": 0.9, "200 K": 2.8, "300 K": 4.3, "400 K": 5.1, "500 K": 5.5, "700 K": 6.0, "1000 K": 6.2, "1300 K": 6.3}, "mean_linear_expansion_from_300_to_1000_K_1e-6_per_K": 5.7, "fully_quasi_harmonic_expansion_at_300_K_1e-6_per_K": 4.3, "mean_gruneisen_parameter_at_300_K": 1.14, "mean_frequency_by_third_of_the_modes_cm-1": {"lowest": 202, "middle": 412, "highest": 615}, "gruneisen_parameter_by_third_of_the_modes": {"lowest": 0.8, "middle": 1.1, "highest": 1.9}, "part_of_mean_expansion_by_third_of_the_modes_1e-6_per_K": {"lowest": 1.3, "middle": 1.3, "highest": 1.6}, "thermal_pressure_at_300_K_MPa_per_K": 3.3, "zero_point_swelling_percent_of_volume": 0.68, "volume_at_300_K_Å3_per_atom": 10.58, "density_at_300_K_g_per_cm3": 7.56, "static_bulk_modulus_GPa": 261, "bulk_modulus_at_0_K_GPa": 254, "bulk_modulus_at_300_K_GPa": 253, "heat_capacity_at_constant_pressure_at_300_K_J_per_K_mol_atoms": 18.3, "specific_heat_at_300_K_J_per_g_K": 0.38, "electrons_part_of_heat_capacity_J_per_K_mol_atoms": 0.3, "calculated_wavevectors": [{"at": "q = (1/2, 0, 1/2)", "modes_as_cm-1_and_gruneisen_parameter": [[75, -1.1], [81, -1.2], [122, 1.1], [130, 1.1], [158, 1.2], [166, 0.6], [175, 1.25], [175, 0.85], [179, 1.15], [185, 0.99], [205, 1.4], [211, 1.45], [215, 1.23], [217, 1.31], [222, 0.93], [228, 1.2], [231, 1.17], [235, 0.12], [239, 0.46], [239, 1.02], [287, 1.37], [290, 0.68], [291, 1.64], [298, 0.64], [304, 0.78], [304, 0.54], [325, 1.39], [330, 1.4], [342, 0.92], [348, 0.82], [348, 0.49], [350, 0.49], [352, 0.45], [362, 0.54], [392, 0.84], [404, 0.8], [407, 0.88], [411, 0.75], [412, 0.66], [419, 0.87], [493, 1.83], [496, 1.75], [496, 1.88], [508, 1.81], [513, 1.49], [514, 1.57], [520, 1.88], [529, 1.81], [531, 1.62], [532, 1.83], [542, 1.6], [543, 1.77], [556, 1.47], [562, 1.75], [571, 1.6], [593, 1.54], [604, 2.56], [620, 2.06], [625, 2.12], [626, 2.1], [628, 1.87], [630, 2.22], [634, 1.72], [638, 1.69], [641, 2.08], [645, 2.17], [655, 2.12], [658, 1.85], [664, 1.93], [678, 1.88], [688, 1.78], [702, 1.94]]}]}, "structure": {"cell": {"a": 6.351, "b": 6.353, "c": 12.48}, "sites": [["Ru", "2a", 0, 0, 0], ["Ru", "4i", 0, 0, 0.2495], ["Ru", "4j", 0.5, 0, 0.1246], ["Ru", "4j", 0.5, 0, 0.3746], ["Ir", "2c", 0.5, 0.5, 0], ["O", "4e", 0.3042, 0, 0], ["O", "4f", 0.1944, 0.5, 0], ["O", "8l", 0, 0.1956, 0.1251], ["O", "8l", 0, 0.1943, 0.3746], ["O", "8m", 0.3055, 0, 0.2497]], "relaxed_in": "r²SCAN", "starting_structure": "an ordered model of a disordered alloy, made by putting other elements into a structure from the Materials Project or the Crystallography Open Database and relaxing it with the learned potential PET-OMat"}, "ground_state": {"method": "r²SCAN", "program": "dft", "energy_above_hull_meV_per_atom": 0, "magnetic_order": "ferrimagnetic"}, "notes_on_the_results": {"notes": ["The wavevectors were chosen by the learned potential PET-OMat, which gives 5.2 × 10⁻⁶/K for the mean coefficient, on a structure that the potential relaxed and DFT didn't. To judge by it, this set may miss the mean coefficient by 0.1 × 10⁻⁶/K, and an axis by 0.5.", "Modes with a negative Grüneisen parameter cancel 4% of what the rest adds to the mean coefficient.", "In DFT the crystal has no imaginary mode at the wavevectors that were calculated for these numbers, near the volume that zero-point motion gives it. The electrons are smeared by 0.25 eV, which can hide an instability that comes from states near the Fermi level. The crystal is stable throughout the zone in the learned potential PET-OMat, on a structure that the potential relaxed and DFT didn't.", "A separate calculation of its harmonic spectrum, by frozen waves, found no imaginary mode at its own wavevectors."]}, "run_times": {"this_property": ["The learned potential PET-OMat, relaxation, and quasi-harmonic phonons in supercells (24-atom unit cell): 4.4 min on 4 vCPUs (Intel Xeon).", "r²SCAN single point, 170 runs (spin-polarised): from 23 s (24 atoms, 147 k-points) to 7.1 min (48 atoms, 72 k-points) on 16 vCPUs, summing to 7.0 h.", "Together these used 113 vCPU-hours."]}}